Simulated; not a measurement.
{"formula": "Cs3ZnH5", "space_group": "I4/mcm", "property": "point defect", "of": {"defect": "interstitial Cs"}, "method": {"name": "r²SCAN supercell at one k-point, searched from several starting structures in PBEsol, corrected for its size, and set against HSE06's band edges", "program": "VASP 6.6.1, with our DFT code for the band edges and the permittivity, and pydefect 0.10.1 for the correction"}, "notes": ["Charges from +1 to −1 were calculated, in a supercell of 72 atoms whose images lie 11.7 Å apart. There, at one mean-value k-point, away from Γ, VASP relaxed six defect structures with PBEsol, and then, with r²SCAN, the best at each charge that the defect held. A relaxation stops, often at its first step in the second functional, once it is predicted to gain under 4 meV more in the first or 8 meV in the second, and that gain is counted. One that runs out of steps may have up to 50 meV left. The size correction (after Kumagai and Oba) uses a static permittivity of 8.0 to 8.6 by axis.", "Only its likeliest places were calculated, so a lower one may have been missed. Only the nearest neighbours are listed, so longer bonds may be left out. HSE06 often makes so wide a gap too narrow, by a few tenths of an eV or, in the widest, by over 2 eV, so levels may lie further from one edge or both than is given, and one just inside the true gap may be missed. The edges' error also passes into the formation energies of charged states, and of those with a shallow or localised carrier.", "The remaining notes are on the crystal's structure and ground state.", "The gap in r²SCAN is typically 20 to 30% too narrow, by our tests."], "caution": "Some of these results are doubtful; see the notes after them.", "structure": {"cell": {"a": 8.246, "c": 12.206}, "sites": [["Cs", "4a", 0, 0, 0.25], ["Cs", "8h", 0.1781, 0.6781, 0], ["Zn", "4b", 0, 0.5, 0.25], ["H", "4c", 0, 0, 0], ["H", "16l", 0.1149, 0.6149, 0.3297]], "relaxed_in": "r²SCAN", "starting_structure": "a calculated one from the Materials Project"}, "values": {"host_band_gap_eV": 3.71, "stable_charges": [1, 0], "transition_levels": [{"charges": "+1/0", "above_valence_band_eV": 3.61, "below_conduction_band_eV": 0.1, "kind": "shallow donor"}], "formation_energy_with_fermi_level_at_valence_band_top_eV": {"+1": -0.84, "0": 2.77}, "formation_energy_with_fermi_level_in_mid_gap_eV": 1.02, "growth_for_these_energies": {"chemical_potentials_from_elements_at_0_K_eV": {"Cs": 0.0}, "in_equilibrium_with": ["elemental Cs", "solid Cs₂ZnH₄ from the Materials Project"]}}, "ground_state": {"method": "r²SCAN", "program": "our DFT code", "energy_above_hull_meV_per_atom": 0, "magnetic_order": "none"}, "notes_on_the_results": {"notes": ["Aligned by the mean electrostatic potential, HSE06's valence-band top lies 0.46 eV below r²SCAN's, and its conduction-band bottom 0.15 eV above r²SCAN's, whose gap is 3.10 eV with the supercell's settings. Unless it is said below, a deep level stays put while those edges move, so its depth changes by that edge's shift.", "The level (+1/0) is shallow: no deeper state of its electron was found by a search that began in PBEsol, and a hydrogen-like model with a calculated band mass of 0.53 free-electron masses binds it by roughly 0.1 eV.", "At a charge of +1, it has 5 H at 2.72 to 3.17 Å and 1 Zn at 3.24 Å, and one Cs atom has moved 1.3 Å away from it.", "By these energies the crystal can't form from H₂ at 1000 K and 1 bar (−0.71 eV for H), so the growth that needs the least of that gas is taken, whether or not it is the best.", "With the Fermi level less than 0.84 eV above the valence-band top its energy is below zero, so it would form until it had pushed the Fermi level back."], "on_the_method": {"known_error": "This sort of defect wasn't checked systematically, but donors' levels deeper than 0.1 eV were 0.4 eV from measured ones on average, and anion vacancies' 0.6 eV; formation energies were 0.5 eV off for Schottky and Frenkel pairs, nearly all in halides, and a like calculation of neutral oxygen vacancies was 0.8 eV off."}}, "run_times": {"this_property": ["Our DFT code, r²SCAN single point (18 atoms, 3×3×3 k-mesh): 7 s on 4 vCPUs (AMD EPYC).", "Our DFT code, HSE06 single point (18 atoms, 16 k-points): 36 s on 16 vCPUs (AMD EPYC).", "Our DFT code, r²SCAN single point with band energies (18 atoms, 75 k-points, bands at 4 k-points): 10 s on 4 vCPUs (AMD EPYC).", "Our DFT code, r²SCAN DFPT Γ-point phonons, permittivity and Born charges with their ground state (18 atoms, 3×3×3 k-mesh, further k-points of its own for the field's response): 28 s on 16 vCPUs (AMD EPYC).", "pydefect, finite-size charge corrections, 6 runs: 2 s each on 4 vCPUs (AMD EPYC), summing to 12 s.", "Its runs, timed or not, include those on the perfect crystal, and any on an element, but not those behind its hull of competing phases."]}}